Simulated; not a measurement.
{"material": "amorphous SiO₂/largely crystalline HfO₂ with an oxide layer of 50% Hg and 50% Ta", "family": "dipole layers between amorphous silica and largely crystalline hafnia", "design": {"dopant": "Hg", "codopant": "Ta", "share": 50}, "added_cations_1e14_per_cm2": {"Hg": 3.63, "Ta": 3.63}, "method": "Learned potentials made this structure. NEP89 quenched the two films, and PET-MAD relaxed them, and then, with every mass set to 25 u, melted the middle of the stack at 5000 K, held it at 3200 K for 4.5 ps, cooled it to 1400 K in 9 ps and then to 100 K, and relaxed it. r²SCAN at 500 eV (PAW, Γ point, dipole correction) then relaxed it for up to 12 steps, towards 0.12 eV/Å. Atoms tagged 0 stayed where the potentials put them, and those tagged 2 moved as one body. The undoped stacks' and crystalline oxides' values were calculated beforehand in the DFT code, with the same PAW files. A threshold shift is the vacuum step of a blank, which is the same stack with a layer of HfO₂, less this stack's.", "check_against_measurements": "This method missed its check: for six elements, differences between mean shifts were 0.32 V off, where 0.25 was allowed and predicting no change gives 0.44. That supports a large change's direction, and not its size. The other quantities are unchecked. No measured shift was compared for Hg.", "limits": "There is no silicon channel, gate metal or fixed charge, and the layer was put at the interface by hand. The potentials have no explicit long-range electrostatics. PET-MAD's energies favour large dipoles more than r²SCAN's do, so it probably exaggerates differences between layers. The slab's free faces can set its gap. The melt's height is fixed by an assumed volume for each oxide, which the added thickness mostly repeats.", "note": "This is one small glass. Its step scatters from glass to glass by 0.6 to 1.2 V, depending on the layer, so only the mean of many is a prediction. A state's shares are as the DFT code divides it among the atoms, and another division would give other shares.", "zero_of_the_shifts": "The blank only adds HfO₂ to HfO₂, which should shift nothing, yet its vacuum step lies 0.26 ± 0.05 V from that of the stack with no layer, for an unknown cause. So the zero of these shifts is unsure by about that much, and those from the blank were mostly more negative than the measured ones.", "r2SCAN": {"vacuum_step_hafnia_less_silica_eV": -1.454, "slab_gap_eV": 2.474, "highest_filled_state_shares": {"O": 0.71, "Si": 0.0, "Hf": 0.02, "Ta": 0.01, "Hg": 0.26}, "lowest_empty_state_shares": {"O": 0.72, "Si": 0.0, "Hf": 0.07, "Ta": 0.02, "Hg": 0.19}, "threshold_shift_V": 0.032, "largest_force_left_eV_per_angstrom": 1.275, "dopants": {"Hg": {"effective_coordination_number": 4.96, "oxygen_bond_angstrom": 2.464, "share_of_its_oxygens_on_Si": 0.5, "share_of_its_oxygens_on_Hf": 0.6}, "Ta": {"effective_coordination_number": 4.72, "oxygen_bond_angstrom": 1.93, "share_of_its_oxygens_on_Si": 0.28, "share_of_its_oxygens_on_Hf": 0.56}}, "Si_O_Si_bridges": 44, "oxygens_on_one_Si": 8, "O_O_bonds": 1}, "structure_from_the_learned_potentials": {"cell_angstrom": [10.5, 10.5, 29.0], "elements": "O O Si O O O O O O Si Si O Si Si Si O O O Si O O O Si O O O Si Si O O Si O O O Si O Si O O Si O O O O O Si O Si O Si Si O O Si Si Si O O O O O Si O O O O Si Si O O O O Hf Hf O Hf O O Hf O Hf O O Hf Hf O Hf O Hf O O O O O O Hf O O O O O Hf O Hf O O Hf Hf O O Hf O O O O O O O O O Hf O O O O Hf O O Hf Hf Hf O O Hf O Hf Hf O O O O O Hf O O Ta Ta O Hg O O Hg O O O Ta Hg Hg Ta O O O O O O O", "tags": "1000010001111101010001000001111010010001110111011001110010010001001010101112121211112221212222111111221111212121222121221211221211112222222211221111111111111111111111", "positions_angstrom": [[5.394, 4.376, 10.046], [2.27, 1.735, 8.254], [4.449, 5.534, 6.056], [8.019, 7.15, 5.064], [8.524, 3.012, 6.288], [10.151, 2.844, 11.104], [5.318, 6.712, 5.315], [0.569, 9.319, 8.504], [6.514, 10.289, 7.554], [2.651, 0.641, 9.53], [3.316, 6.585, 11.73], [6.005, 8.463, 9.655], [10.206, 10.114, 13.396], [1.317, 8.785, 11.304], [6.81, 8.898, 8.371], [9.586, 0.819, 12.553], [5.598, 1.404, 5.691], [8.339, 9.066, 8.983], [6.651, 0.181, 5.956], [6.735, 7.722, 7.261], [9.37, 0.597, 7.707], [4.112, 1.286, 12.966], [8.494, 4.187, 7.401], [1.124, 5.967, 8.179], [9.398, 8.479, 6.754], [2.342, 7.92, 7.032], [1.857, 1.486, 6.666], [9.476, 3.912, 10.092], [2.516, 5.862, 10.491], [8.415, 3.186, 13.132], [4.835, 4.72, 13.656], [7.057, 4.287, 8.101], [10.237, 3.619, 19.139], [2.818, 5.676, 5.962], [5.484, 4.293, 8.446], [0.373, 2.656, 13.819], [4.62, 2.615, 6.189], [8.17, 0.663, 5.519], [8.886, 5.684, 6.984], [5.652, 8.598, 11.226], [2.44, 7.924, 12.151], [3.59, 5.406, 12.809], [1.88, 10.378, 6.434], [4.727, 7.29, 11.397], [9.026, 9.578, 14.393], [1.073, 6.175, 9.794], [4.791, 5.529, 7.651], [9.77, 2.433, 12.656], [1.069, 0.013, 14.233], [1.972, 9.331, 7.667], [1.638, 6.504, 6.713], [7.927, 4.063, 10.61], [0.098, 8.968, 12.342], [6.425, 3.793, 11.204], [9.27, 1.555, 6.384], [6.573, 7.714, 5.642], [10.324, 5.282, 10.295], [0.367, 1.914, 6.107], [4.869, 4.063, 5.456], [6.032, 2.21, 11.325], [4.868, 2.918, 7.79], [9.285, 6.987, 6.102], [3.149, 9.836, 8.659], [6.059, 4.622, 12.569], [9.59, 3.572, 8.429], [6.321, 9.27, 5.169], [4.772, 1.181, 11.53], [9.541, 9.507, 8.01], [1.777, 10.268, 10.7], [3.066, 2.214, 5.869], [0.77, 7.697, 10.231], [0.346, 6.641, 5.711], [4.69, 4.485, 19.748], [9.87, 7.13, 18.642], [10.09, 0.556, 20.193], [3.071, 0.788, 22.399], [6.604, 0.559, 20.192], [8.321, 9.88, 21.92], [4.888, 9.749, 19.788], [6.57, 7.475, 23.934], [3.009, 1.654, 18.462], [8.35, 2.754, 17.15], [9.829, 5.89, 20.272], [8.36, 4.336, 19.714], [10.071, 6.036, 22.41], [3.067, 4.662, 23.884], [8.324, 3.371, 23.507], [2.439, 5.512, 17.423], [4.822, 8.623, 23.504], [8.227, 5.771, 18.24], [1.322, 7.152, 22.118], [4.82, 1.907, 22.114], [4.822, 7.154, 22.116], [3.069, 9.912, 23.867], [4.948, 9.756, 14.598], [8.262, 9.727, 19.864], [10.09, 0.722, 16.308], [1.404, 0.239, 18.344], [5.098, 8.38, 18.261], [8.33, 0.24, 18.028], [10.07, 7.474, 23.933], [3.071, 6.035, 22.41], [3.071, 0.513, 20.283], [3.308, 7.249, 18.286], [3.211, 8.576, 19.916], [4.146, 3.235, 17.427], [6.57, 6.038, 22.408], [1.305, 1.91, 15.435], [10.075, 2.222, 23.927], [4.95, 5.825, 18.174], [8.321, 8.626, 23.505], [1.283, 2.485, 17.384], [8.326, 4.63, 21.928], [1.325, 1.906, 22.108], [1.317, 9.878, 21.92], [6.322, 3.488, 19.177], [6.573, 9.918, 23.876], [2.288, 3.744, 15.279], [4.826, 9.879, 21.921], [10.076, 4.664, 23.885], [1.363, 9.472, 19.85], [3.071, 2.218, 23.934], [3.143, 7.919, 16.462], [4.824, 0.733, 18.37], [4.817, 4.628, 21.928], [4.82, 3.371, 23.509], [4.796, 5.555, 15.069], [6.572, 4.665, 23.878], [6.579, 7.056, 18.739], [6.737, 1.784, 18.226], [10.022, 1.719, 18.338], [3.171, 5.881, 20.205], [8.32, 7.155, 22.116], [10.073, 0.787, 22.401], [6.571, 2.224, 23.93], [1.321, 8.622, 23.505], [6.571, 0.789, 22.402], [3.074, 7.472, 23.936], [10.07, 9.916, 23.876], [8.322, 1.906, 22.114], [10.157, 8.23, 16.699], [3.262, 3.087, 19.821], [1.324, 3.371, 23.506], [1.321, 4.627, 21.925], [1.305, 7.647, 18.702], [3.557, 4.569, 16.288], [4.856, 1.319, 14.814], [5.105, 10.107, 11.318], [2.135, 9.095, 15.309], [8.198, 8.328, 18.224], [4.78, 3.245, 14.387], [1.448, 4.672, 19.531], [7.23, 8.986, 15.874], [6.636, 8.492, 20.219], [3.184, 1.146, 15.741], [8.964, 9.582, 16.475], [8.255, 2.963, 15.159], [8.958, 5.998, 14.63], [6.712, 9.533, 14.106], [9.944, 8.563, 20.051], [3.71, 1.517, 10.336], [6.06, 1.57, 16.231], [8.365, 2.311, 19.468], [6.744, 8.522, 12.444], [6.538, 5.761, 20.315], [6.776, 0.821, 13.832]]}, "structure_after_r2SCAN": {"cell_angstrom": [10.5, 10.5, 29.0], "elements": "O O Si O O O O O O Si Si O Si Si Si O O O Si O O O Si O O O Si Si O O Si O O O Si O Si O O Si O O O O O Si O Si O Si Si O O Si Si Si O O O O O Si O O O O Si Si O O O O Hf Hf O Hf O O Hf O Hf O O Hf Hf O Hf O Hf O O O O O O Hf O O O O O Hf O Hf O O Hf Hf O O Hf O O O O O O O O O Hf O O O O Hf O O Hf Hf Hf O O Hf O Hf Hf O O O O O Hf O O Ta Ta O Hg O O Hg O O O Ta Hg Hg Ta O O O O O O O", "tags": "1000010001111101010001000001111010010001110111011001110010010001001010101112121211112221212222111111221111212121222121221211221211112222222211221111111111111111111111", "positions_angstrom": [[5.381, 4.376, 10.042], [2.27, 1.735, 8.254], [4.449, 5.534, 6.056], [8.019, 7.15, 5.064], [8.524, 3.012, 6.288], [10.324, 2.986, 11.036], [5.318, 6.712, 5.315], [0.569, 9.319, 8.504], [6.514, 10.289, 7.554], [2.663, 0.662, 9.503], [3.28, 6.612, 11.687], [5.992, 8.565, 9.67], [10.332, 10.265, 13.39], [1.346, 8.848, 11.285], [6.81, 8.898, 8.371], [9.839, 1.023, 12.568], [5.598, 1.404, 5.691], [8.341, 9.051, 8.982], [6.651, 0.181, 5.956], [6.735, 7.722, 7.261], [9.37, 0.597, 7.707], [3.982, 1.322, 12.975], [8.494, 4.187, 7.401], [1.124, 5.967, 8.179], [9.398, 8.479, 6.754], [2.342, 7.92, 7.032], [1.857, 1.486, 6.666], [9.475, 3.958, 10.055], [2.417, 5.841, 10.533], [8.722, 3.418, 13.118], [4.928, 4.863, 13.578], [7.057, 4.287, 8.101], [9.985, 3.786, 19.218], [2.818, 5.676, 5.962], [5.484, 4.293, 8.446], [0.752, 2.862, 13.649], [4.62, 2.615, 6.189], [8.17, 0.663, 5.519], [8.886, 5.684, 6.984], [5.594, 8.624, 11.218], [2.45, 7.97, 12.149], [3.619, 5.483, 12.797], [1.88, 10.378, 6.434], [4.669, 7.304, 11.269], [9.062, 9.817, 14.304], [1.01, 6.22, 9.782], [4.791, 5.529, 7.651], [10.039, 2.629, 12.598], [1.176, 0.028, 14.346], [1.972, 9.331, 7.667], [1.638, 6.504, 6.713], [7.933, 3.971, 10.598], [0.165, 9.086, 12.363], [6.425, 3.814, 11.186], [9.27, 1.555, 6.384], [6.573, 7.714, 5.642], [10.186, 5.412, 10.238], [0.367, 1.914, 6.107], [4.869, 4.063, 5.456], [5.972, 2.261, 11.421], [4.868, 2.918, 7.79], [9.285, 6.987, 6.102], [3.149, 9.836, 8.659], [6.148, 4.762, 12.489], [9.59, 3.572, 8.429], [6.321, 9.27, 5.169], [4.706, 1.224, 11.556], [9.541, 9.507, 8.01], [1.791, 10.321, 10.693], [3.066, 2.214, 5.869], [0.769, 7.748, 10.25], [0.346, 6.641, 5.711], [4.677, 4.88, 19.439], [9.973, 7.612, 18.385], [10.126, 0.967, 19.918], [3.122, 1.305, 22.163], [6.774, 1.096, 19.919], [8.372, 10.397, 21.685], [4.88, 10.229, 19.578], [6.62, 7.992, 23.698], [3.054, 2.18, 18.254], [8.408, 3.222, 17.076], [9.947, 6.306, 19.944], [8.231, 5.01, 19.534], [10.121, 6.553, 22.175], [3.118, 5.179, 23.648], [8.375, 3.888, 23.271], [2.181, 5.858, 17.628], [4.873, 9.14, 23.269], [8.243, 6.306, 17.981], [1.373, 7.669, 21.882], [4.87, 2.424, 21.878], [4.872, 7.671, 21.88], [3.12, 10.429, 23.631], [4.838, 9.892, 14.651], [8.336, 10.154, 19.664], [10.094, 1.14, 16.105], [1.424, 0.774, 18.098], [4.984, 8.851, 18.007], [8.357, 0.741, 17.857], [10.12, 7.991, 23.697], [3.122, 6.552, 22.175], [3.071, 0.977, 20.014], [3.284, 7.622, 18.292], [3.233, 9.049, 19.789], [4.127, 3.932, 17.477], [6.621, 6.555, 22.172], [1.427, 2.188, 15.359], [10.126, 2.738, 23.691], [4.971, 6.293, 17.901], [8.372, 9.143, 23.27], [1.215, 3.007, 17.214], [8.377, 5.147, 21.692], [1.376, 2.423, 21.873], [1.367, 10.394, 21.684], [6.446, 3.891, 19.12], [6.624, 10.435, 23.641], [2.466, 4.189, 15.279], [4.877, 10.396, 21.685], [10.126, 5.181, 23.649], [1.422, 10.002, 19.639], [3.122, 2.735, 23.698], [3.14, 7.458, 16.196], [4.881, 1.282, 18.253], [4.867, 5.145, 21.692], [4.871, 3.888, 23.273], [4.996, 5.669, 14.983], [6.622, 5.182, 23.643], [6.57, 7.597, 18.408], [6.786, 2.21, 18.028], [10.114, 2.041, 18.054], [3.351, 6.41, 19.993], [8.37, 7.672, 21.88], [10.124, 1.304, 22.165], [6.622, 2.741, 23.694], [1.372, 9.138, 23.269], [6.622, 1.306, 22.166], [3.124, 7.989, 23.701], [10.121, 10.433, 23.64], [8.373, 2.423, 21.878], [10.197, 8.627, 16.434], [3.241, 3.528, 19.744], [1.374, 3.887, 23.271], [1.372, 5.143, 21.69], [1.376, 8.337, 18.315], [3.495, 5.282, 16.242], [4.914, 1.552, 14.723], [5.077, 10.136, 11.433], [2.161, 8.873, 15.158], [8.291, 8.814, 18.008], [4.91, 3.322, 14.136], [1.425, 4.953, 19.484], [7.212, 9.238, 15.809], [6.629, 8.998, 19.902], [3.28, 1.583, 15.833], [8.966, 9.931, 16.26], [8.467, 3.314, 15.08], [10.78, 6.178, 14.082], [6.536, 9.615, 14.055], [10.018, 8.966, 19.845], [3.724, 1.541, 10.308], [6.132, 1.866, 16.151], [8.701, 2.991, 19.524], [6.643, 8.486, 12.48], [6.612, 6.316, 20.009], [6.676, 0.903, 13.779]]}, "run_times": ["melt and quench of 2 cells with the learned potential PET-MAD, 64 runs (166 atoms): 2,967 to 5,848 s each on 4 vCPUs (AMD EPYC, Intel Xeon).", "r²SCAN relaxation, 120 runs (166 atoms): 178 to 1,209 s each on 16 vCPUs (AMD EPYC, Intel Xeon).", "HSE06 single point, 3 runs (166 atoms): 631 to 930 s each on 16 vCPUs (AMD EPYC, Intel Xeon)."]}